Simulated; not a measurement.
{"formula": "Sc2TiSi2", "space_group": "P4/mbm", "property": "a calculation that gave no result", "of": {"calculation": "magnetocrystalline anisotropy", "settings": {"functional": "r2SCAN", "self-consistent": false}}, "method": {"name": "magnetocrystalline anisotropy, for the crystal as relaxed in r²SCAN", "program": "dft"}, "notes": ["The remaining notes are on the crystal's structure and ground state.", "r²SCAN can give a metal moments that are too large, or that the real one lacks, and can choose the wrong order."], "structure": {"cell": {"a": 6.82, "c": 3.915}, "sites": [["Sc", "4g", 0.177, 0.677, 0], ["Ti", "2b", 0, 0, 0.5], ["Si", "4h", 0.3764, 0.8764, 0.5]], "relaxed_in": "r²SCAN", "starting_structure": "a calculated one from the Alexandria database"}, "ground_state": {"method": "r²SCAN", "program": "dft", "energy_above_hull_meV_per_atom": 62, "magnetic_order": "antiferromagnetic"}, "notes_on_the_results": {"notes": ["The anisotropy is not settled, since the spins' response to spin–orbit coupling could not be solved."]}, "run_times": {"this_calculation": ["r²SCAN single point with force-theorem magnetic anisotropy, stopped by an error (20 atoms, 108 k-points, spin-polarised): 31 s on 16 vCPUs (AMD EPYC)."]}}